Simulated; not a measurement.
{"formula": "Ba3PtSe2", "space_group": "Immm", "property": "electronic permittivity and Born charges", "method": {"name": "HSE06 perturbation theory, with the ions held, on the structure from r²SCAN+rVV10", "program": "dft", "known_error": "In our tests of HSE06 on 19 crystals without moments, the electronic permittivity was typically 2% from the measured one, and at worst 35% too low."}, "notes": ["The indices and the reflectance, at normal incidence, hold well below the gap and above the vibrations, and the polarisability is by Clausius and Mossotti's relation. A single permittivity is a mean over directions, and the single index and the reflectance follow from the mean electronic permittivity. The principal indices are listed lowest first, and the birefringence is their spread.", "Tensors have x along a and y in the plane of a and b, and a Born tensor is that of the atom at its site's listed position, with a row for each direction of the field. An element's sites are numbered in the structure's order.", "The structure's stability wasn't tested in HSE06.", "The values leave out spin–orbit coupling.", "The remaining notes are on the crystal's structure and ground state.", "The gap in r²SCAN+rVV10 is typically 20 to 30% too narrow, by our tests.", "With spin–orbit coupling a gap in r²SCAN+rVV10 is usually too narrow, so it needn't be nearer the real one than the gap without."], "caution": "Some of these results are doubtful; see the notes after them.", "values": {"electronic_permittivity": 5.78, "refractive_index": 2.4, "principal_refractive_indices": [2.393, 2.403, 2.417], "birefringence": 0.024, "reflectance_below_the_gap": 0.17, "electronic_polarisability_Å3_per_formula_unit": 30.5, "electronic_permittivity_tensor": [[5.73, 0, 0], [0, 5.84, 0], [0, 0, 5.77]], "born_charges_e": [{"site": "Ba1", "mean": 2.53, "tensor": [[2.28, 0, 0], [0, 2.95, 0], [0, 0, 2.36]]}, {"site": "Ba2", "mean": 2.49, "tensor": [[2.59, 0, 0], [0, 2.26, 0], [0, 0, 2.63]]}, {"site": "Pt", "mean": -2.12, "tensor": [[-2.22, 0, 0], [0, -2.24, 0], [0, 0, -1.91]]}, {"site": "Se", "mean": -2.69, "tensor": [[-2.61, 0, 0], [0, -2.62, 0], [0, 0, -2.85]]}]}, "structure": {"cell": {"a": 4.607, "b": 6.529, "c": 13.842}, "sites": [["Ba", "2a", 0, 0, 0], ["Ba", "4i", 0, 0, 0.3384], ["Pt", "2d", 0.5, 0, 0.5], ["Se", "4j", 0.5, 0, 0.1685]], "relaxed_in": "r²SCAN+rVV10", "starting_structure": "a calculated one from the Alexandria database"}, "ground_state": {"method": "r²SCAN+rVV10", "program": "dft", "energy_above_hull_meV_per_atom": 68, "magnetic_order": "none"}, "notes_on_the_results": {"notes": ["Those differ slightly, which adds to the error of any difference between the runs, and can by itself fail a check.", "The field's k-mesh was a little too coarse. So HSE06's response is corrected by two thirds of the change that r²SCAN shows from that mesh to a converged one, since HSE06's electronic permittivity changed by about that share in our tests. Uncorrected, the mean electronic permittivity is 5.64."]}, "run_times": {"this_property": ["HSE06 single point (6 atoms, 24 k-points): 17 s on 16 vCPUs (Intel Xeon).", "HSE06 DFPT permittivity and Born charges with their ground state (6 atoms, 24 k-points): 13 min on 16 vCPUs (Intel Xeon).", "r²SCAN DFPT permittivity and Born charges with their ground state (6 atoms, 24 k-points): 66 s on 4 vCPUs (AMD EPYC).", "r²SCAN DFPT permittivity and Born charges with their ground state (6 atoms, 64 k-points, 432-point k-mesh for the density and further k-points of its own for the field's response): 2.2 min on 4 vCPUs (AMD EPYC).", "Together these used 3.9 vCPU-hours."]}}